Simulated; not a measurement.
{"formula": "NiCu3", "space_group": "Fm-3m", "property": "Bader charges", "method": {"name": "r²SCAN, with Bader's analysis of the density", "program": "our DFT code", "known_error": "In our tests on over 100 crystals, our DFT code's and VASP's mean charges of an element differed by 0.01 e in the median, and by about 0.3 e at most, in perchlorates, where our DFT code's match a calculation with all the electrons."}, "notes": ["A Bader charge is not an oxidation state: in a salt it's usually smaller, and in an alloy it also counts how the atoms share the space.", "Our own script averages the atoms' charges, and gives any maximum of the density on a bond between two like atoms of a non-metal or metalloid to those atoms.", "Electrons between the atoms, as in an electride, count as an atom's unless the density has a maximum there."], "values": {"mean_charges_e": {"Ni": -0.05, "Cu": 0.02}, "mean_basin_volumes_Å3": {"Ni": 11.4, "Cu": 11.1}}, "structure": {"cell": {"a": 5.631}, "sites": [["Ni", "4a", 0, 0, 0], ["Cu", "4b", 0.5, 0.5, 0.5], ["Cu", "8c", 0.25, 0.25, 0.25]], "relaxed_in": "r²SCAN", "starting_structure": "a calculated one from the Open Quantum Materials Database"}, "ground_state": {"method": "r²SCAN", "program": "our DFT code", "energy_above_hull_meV_per_atom": 60, "magnetic_order": "none"}, "notes_on_the_results": {"notes": ["The remaining notes are on the crystal's structure and ground state.", "Another structure of this formula, one built by analogy with a form of PdCu₃, in space group P4/mmm, lies 35 meV per atom below the crystal."]}, "run_times": {"this_property": ["Our DFT code, r²SCAN single point with Bader charges (4 atoms, 17×17×17 k-mesh): 13 s on 4 vCPUs (AMD EPYC)."]}}